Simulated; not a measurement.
{"conductor": "RuAl (CsCl type)", "boundary": "Σ5 (310)[001] symmetric tilt boundary", "disorientation_deg": 36.9, "guest": "P in place of Ru", "series": ["The resistance that guests add to the Σ5 (310)[001] symmetric tilt boundary of RuAl (CsCl type)", "The resistance that P adds to conductors' grain boundaries"], "method": "Landauer transmission at zero bias between two semi-infinite perfect crystals, from plane-wave PAW DFT in our DFT code, in r²SCAN, PBEsol and LAK (the meta-GGA of Lebeda, Aschebrock and Kümmel), all on one structure. The junction's potential comes from a slab of 102 atoms, with about 15 Å or more of each crystal, k-points that span 38 Å or more, a Gaussian smearing of 0.1 eV and no search for lower electronic states. Each crystal's potential comes from a bulk run of its own. The plane waves fade out smoothly around 450 eV in r²SCAN, 360 eV in PBEsol and 570 eV in LAK. The conductance per area, G, is averaged over the electrons' energies at 300 K, with the atoms at rest, and is summed over 605 inequivalent k-points in r²SCAN, which the program refined. With G₁ and G₂ the perfect crystals' ballistic conductances, the specific resistance is 1/G − (1/G₁ + 1/G₂)/2, a formula that takes the arriving electrons' directions to be randomised. 1 fΩ m² is 10⁻¹⁵ Ω m². Those sizes and methods are of the cell with 3.55 guests per nm². The clean boundary has the same cutoffs, in its own repeat.", "structure_found_by": "The clean boundary is flat, ordered and at 0 K. 759 trials on interatomic potentials, ranked by the learned potential PET-MAD, proposed its forms, at the crystal's own composition. r²SCAN relaxed the best in a periodic bicrystal, whose boundaries are about 13 Å apart, and this is the lowest that ended soundly, or the simplest that ties with it. It was then set between two perfect crystals at r²SCAN's lattice, which were held at the offset of that bicrystal's grains, and r²SCAN relaxed the 18 Å between them again, in a slab with about 7 Å or more of each. At 1.18 guests per nm², a learned potential proposed the guest's sites, r²SCAN relaxed 4 of them, and the lowest sound one was taken. Each denser cell starts from that site in a smaller repeat, with no new search, so it needn't be the lowest form at its coverage, and whether it would form wasn't calculated. Every cell was relaxed as a bicrystal with guests at one of its two boundaries, whose grains could part and slide, and then between perfect crystals as the clean one was. The guests are an ordered array, and not a random one. The dilute guest had no moment over 0.1 μB, so no cell has spin.", "tests": "On 15 ordered grain boundaries in 11 conductors, 25 Å of each crystal in the slab changed the resistance by at most 0.5%. Relaxing a region about 10 Å thicker around each of those boundaries changed its resistance by at most 2%. As a second code, SIESTA with TBtrans repeated 200 of our smaller ordered boundaries in PBEsol, on the same structures and by the same formula. Of those, 95 had a guest, and 183 were drawn at random. It gave no result on 2 more. Our DFT code's whole resistance differed from SIESTA's by a median 1.3%, and by at most 20%. In seven null tests, in which the guest was the host's own atom in a shaken supercell, the resistance came within 1.5% of the clean boundary's, and our margin for a real change is twice that. Without the refined run, what the guests add in the main method moved by a median 0.2% of the clean boundary's resistance, and by at most 3%, in 51 cells of 19 cases. A null test at copper's coherent twin was then 3.6% off, so without that run the margin is 7% at a boundary that reflects under a tenth.", "lab_check": "We found no usable measurement of what a known amount of an impurity adds to a boundary's resistance. On elemental metals' clean boundaries this method missed its lab check, as in earlier studies, since real polycrystals resisted up to several times as much.", "the_dilute_site": {"about": "In r²SCAN, PBEsol and RPBE, on r²SCAN's structures, scaled to each method's lattice, at a fixed length and at 0 K. A negative energy favours the boundary over the guest's lowest such site in the bulk. That form was also relaxed in a larger cell, of 432 sites, and these energies count from there. In 20 tests, twice the area moved such an energy by about 0.04 eV on average (3 to 6% of the mean size), and by 0.2 eV at most. The lab check above isn't of these energies.", "sort": "in place of Ru", "distance_from_the_boundary's_plane_A": 0.38}, "by_coverage": [{"guests_per_nm2": 1.18, "guests'_spacing_along_their_rows_and_between_those_A": [8.9, 9.5], "doubts": ["Some of these results are doubtful; see the notes after them."], "results": {"r²SCAN": {"specific_resistance_fOhm_m2": 2.37, "conductance_per_fOhm_m2": 0.3193, "perfect_crystal's_ballistic_conductance_per_fOhm_m2": 1.31, "percent_of_channels_reflected": 75.6, "program's_estimate_of_the_k_sum's_error_in_the_conductance_percent": 0.5}, "PBEsol": {"specific_resistance_fOhm_m2": 2.21, "conductance_per_fOhm_m2": 0.3367, "perfect_crystal's_ballistic_conductance_per_fOhm_m2": 1.31, "percent_of_channels_reflected": 74.3, "program's_estimate_of_the_k_sum's_error_in_the_conductance_percent": 0.7}, "LAK": {"specific_resistance_fOhm_m2": 2.57, "conductance_per_fOhm_m2": 0.2991, "perfect_crystal's_ballistic_conductance_per_fOhm_m2": 1.3, "percent_of_channels_reflected": 77.0, "program's_estimate_of_the_k_sum's_error_in_the_conductance_percent": 0.6}}, "clean_boundary's_specific_resistance_fOhm_m2": {"r²SCAN": 2.39, "PBEsol": 2.24, "LAK": 2.57}, "added_resistance_fOhm_m2": {"r²SCAN": -0.03, "PBEsol": -0.04, "LAK": 0.0}, "added_as_percent_of_the_clean": {"r²SCAN": -1, "PBEsol": -2, "LAK": 0}, "agreement": "The change is within our margin of 3% in every method.", "in_r²SCAN": {"guest's_neighbours_within_1.25_times_its_shortest_bonds_A": {"Ru": [2.25, 2.25, 2.34, 2.34], "Al": [2.38, 2.49]}, "widening_over_the_clean_boundary_A": 0.06, "grains'_slide_from_the_start_A": 0.18, "largest_change_in_a_distance_under_3.5_A_from_the_start_A": 0.14, "guest's_Bader_charge_e": -0.78}, "notes_on_the_results": {"doubts": ["In r²SCAN and PBEsol and LAK this cell or the clean one lacks the second, refined self-consistent run, so their difference is less sure.", "In the transmission's longer slab r²SCAN leaves a force of 0.12 eV/Å on a relaxed atom."]}}, {"guests_per_nm2": 3.55, "guests'_spacing_along_their_rows_and_between_those_A": [3.0, 9.4], "doubts": ["Some of these results are doubtful; see the notes after them."], "results": {"r²SCAN": {"specific_resistance_fOhm_m2": 2.27, "conductance_per_fOhm_m2": 0.3296, "perfect_crystal's_ballistic_conductance_per_fOhm_m2": 1.31, "percent_of_channels_reflected": 74.8, "program's_estimate_of_the_k_sum's_error_in_the_conductance_percent": 0.8}, "PBEsol": {"specific_resistance_fOhm_m2": 2.16, "conductance_per_fOhm_m2": 0.3419, "perfect_crystal's_ballistic_conductance_per_fOhm_m2": 1.31, "percent_of_channels_reflected": 74.0, "program's_estimate_of_the_k_sum's_error_in_the_conductance_percent": 0.8}, "LAK": {"specific_resistance_fOhm_m2": 2.42, "conductance_per_fOhm_m2": 0.3134, "perfect_crystal's_ballistic_conductance_per_fOhm_m2": 1.3, "percent_of_channels_reflected": 75.9, "program's_estimate_of_the_k_sum's_error_in_the_conductance_percent": 0.9}}, "clean_boundary's_specific_resistance_fOhm_m2": {"r²SCAN": 2.39, "PBEsol": 2.24, "LAK": 2.57}, "added_resistance_fOhm_m2": {"r²SCAN": -0.12, "PBEsol": -0.08, "LAK": -0.15}, "added_as_percent_of_the_clean": {"r²SCAN": -5, "PBEsol": -4, "LAK": -6}, "agreement": "All 3 methods with a value have it lower the resistance, by 4% to 6%.", "in_r²SCAN": {"guest's_neighbours_within_1.25_times_its_shortest_bonds_A": {"Ru": [2.26, 2.26, 2.41, 2.41], "Al": [2.27, 2.61]}, "widening_over_the_clean_boundary_A": 0.15, "grains'_slide_from_the_start_A": 0.68, "largest_change_in_a_distance_under_3.5_A_from_the_start_A": 0.43, "guest's_Bader_charge_e": "left out, as the program doubted its basins"}, "notes_on_the_results": {"doubts": ["From its start at the searched site the grains slid by 0.7 Å, and neighbours' distances changed by up to 0.4 Å. So the boundary has changed its form, and the added resistance includes that.", "In r²SCAN and PBEsol and LAK this cell or the clean one lacks the second, refined self-consistent run, so their difference is less sure.", "In the transmission's longer slab r²SCAN leaves a force of 0.11 eV/Å on a relaxed atom."]}}], "the_boundary": {"about": "In r²SCAN, for the clean boundary in the periodic bicrystal. A bond joins unlike atoms within 3.23 Å. An atom is disturbed if its neighbours lie, as a root mean square, over a tenth of the shortest bond from their places in either grain.", "lattice_constants_A": [2.983, 2.983, 2.983], "energy_J_m2": 1.424, "excess_volume_A3_per_A2": 0.25, "repeat's_area_A2": 28.1, "the_boundary's_plane_is": "no mirror or glide plane", "disturbed_atoms_per_nm2": 42.6, "net_bonds_missing_per_nm2": 21.3, "shortest_distances_A": {"bicrystal": {"Al–Al": 2.65, "Al–Ru": 2.41, "Ru–Ru": 2.57}, "bulk": {"Al–Al": 2.98, "Al–Ru": 2.58, "Ru–Ru": 2.98}}}, "structure_at_3.55_guests_per_nm2": {"guest's_place_among_the_atoms_between_counted_from_0": 19, "repeat_in_the_plane_A": [[2.983, 0.0, 0.0], [0.0, 9.4332, 0.0]], "lower_crystal": {"fills_the_heights_below_A": 3.132, "vectors_A": [[2.983, 0.0, 0.0], [0.0, 9.4332, 0.0], [0.0, -2.83, 0.9433]], "atoms_A": [["Ru", 1.492, 1.021, 6.434], ["Al", 2.984, 0.077, 8.32]]}, "atoms_between_A": [["Al", 0.001, 4.798, 3.596], ["Ru", 1.492, 0.073, 3.601], ["Al", 0.001, 1.973, 4.537], ["Ru", 1.492, 6.679, 4.55], ["Al", 0.001, 8.558, 5.506], ["Ru", 1.492, 3.869, 5.483], ["Ru", 1.492, 1.031, 6.405], ["Al", 0.001, 5.736, 6.457], ["Al", 0.001, 2.947, 7.339], ["Ru", 1.492, 7.604, 7.399], ["Al", 0.001, 0.074, 8.271], ["Ru", 1.492, 4.801, 8.366], ["Ru", 1.493, 2.02, 9.208], ["Al", 0.001, 6.628, 9.335], ["Ru", 1.492, 8.557, 10.187], ["Al", 0.001, 3.866, 10.253], ["Al", 0.001, 0.963, 10.888], ["Ru", 1.492, 5.67, 11.368], ["Al", 0.001, 7.686, 11.959], ["P", 0.001, 1.89, 12.964], ["Al", 0.001, 4.822, 13.274], ["Ru", 1.492, 0.032, 13.33], ["Ru", 1.492, 2.897, 14.329], ["Al", 0.001, 7.685, 14.599], ["Ru", 1.492, 5.723, 15.169], ["Al", 0.001, 1.002, 15.423], ["Al", 0.001, 3.936, 16.306], ["Ru", 1.492, 8.617, 16.326], ["Ru", 1.492, 2.04, 17.215], ["Al", 0.001, 6.693, 17.178], ["Ru", 1.492, 4.869, 18.161], ["Al", 0.001, 0.161, 18.198], ["Al", 0.001, 2.981, 19.105], ["Ru", 1.492, 7.681, 19.092], ["Al", 0.001, 5.804, 20.052], ["Ru", 1.492, 1.095, 20.061], ["Al", 0.001, 8.635, 20.985], ["Ru", 1.492, 3.921, 21.001]], "upper_crystal": {"fills_the_heights_above_A": 21.464, "vectors_A": [[-2.983, 0.0, 0.0], [0.0, -9.4332, 0.0], [0.0, 2.83, 0.9433]], "atoms_A": [["Ru", 1.492, 2.038, 17.219], ["Al", 0.001, 2.981, 19.106]]}}, "run_times": ["r²SCAN relaxation between two leads, in our DFT code (66 atoms): 15 s on one H200.", "r²SCAN relaxation of a bicrystal and its third vector, in our DFT code (156 atoms): 123 s on 32 vCPUs (Intel Xeon).", "r²SCAN relaxation of a bicrystal and its third vector, in our DFT code (156 atoms): 15 s on one H200.", "r²SCAN relaxation between two leads, in our DFT code, 2 runs (66 to 198 atoms): 39 to 120 s each on 32 vCPUs (AMD EPYC).", "r²SCAN transmission in our DFT code, 2 runs (102 to 306 atoms): 42 to 200 s each on one H100.", "PBEsol transmission in our DFT code (306 atoms): 157 s on one H100.", "LAK transmission in our DFT code (306 atoms): 210 s on one H100.", "PBEsol transmission in our DFT code, 2 runs (102 atoms): 555 to 696 s each on 32 vCPUs (AMD EPYC, Intel Xeon).", "LAK transmission in our DFT code, 2 runs (102 atoms): 614 to 1,128 s each on 32 vCPUs (AMD EPYC, Intel Xeon).", "r²SCAN relaxation of a bicrystal and its third vector, in our DFT code, 2 runs (52 atoms): 48 to 63 s each on 16 vCPUs (AMD EPYC).", "r²SCAN transmission in our DFT code (102 atoms): 1,424 s on 32 vCPUs (Intel Xeon)."]}